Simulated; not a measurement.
{"formula": "Na2YTiS4", "space_group": "P2/m", "property": "Bader charges", "method": {"name": "r²SCAN, with Bader's analysis of the density", "program": "our DFT code", "known_error": "In our tests on over 100 crystals, our DFT code's and VASP's mean charges of an element differed by 0.01 e in the median, and by about 0.3 e at most, in perchlorates, where our DFT code's match a calculation with all the electrons."}, "notes": ["A Bader charge is not an oxidation state: in a salt it's usually smaller, and in an alloy it also counts how the atoms share the space.", "Our own script averages the atoms' charges, and gives any maximum of the density on a bond between two like atoms of a non-metal or metalloid to those atoms.", "The remaining notes are on the crystal's structure and ground state.", "r²SCAN can choose the wrong magnetic order, or give one to a crystal that really has none."], "caution": "The crystal's structure or ground state is in some doubt; see the notes after the results.", "values": {"mean_charges_e": {"Na": 0.86, "Y": 2.01, "Ti": 1.74, "S": -1.37}, "mean_basin_volumes_Å3": {"Na": 9.1, "Y": 13.9, "Ti": 10.5, "S": 30.8}}, "structure": {"cell": {"a": 6.572, "b": 3.823, "c": 6.959, "beta": 108.43}, "sites": [["Na", "1a", 0, 0, 0], ["Na", "1e", 0.5, 0.5, 0], ["Y", "1f", 0, 0.5, 0.5], ["Ti", "1g", 0.5, 0, 0.5], ["S", "2m", 0.2602, 0, 0.7255], ["S", "2n", 0.2793, 0.5, 0.2855]], "relaxed_in": "r²SCAN", "starting_structure": "a calculated one from the Alexandria database"}, "ground_state": {"method": "r²SCAN", "program": "our DFT code", "energy_above_hull_meV_per_atom": 46, "magnetic_order": "ferromagnetic", "kind_of_order_is_decided_in_this_method": false}, "notes_on_the_results": {"notes": ["The remaining notes are on the crystal's structure and ground state.", "The magnetic order is undecided, since the lowest states are too close to rank with confidence.", "The gap depends on the order: in r²SCAN and on the same k-points, another state, with opposed spins and no net moment, has a gap that is 0.11 eV wider.", "Calculated moments can open a gap as narrow as this crystal's in one that is really a metal, as r²SCAN's do in TaSe₂, though a real gap may also be wider."]}, "run_times": {"this_property": ["Our DFT code, r²SCAN single point with Bader charges (8 atoms, 560 k-points, spin-polarised): 4.7 min on 16 vCPUs (Intel Xeon)."]}}